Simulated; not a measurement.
{"material": "amorphous Ti₁O₁.₇₁N₀.₁₉ on 4H-SiC", "family": "amorphous insulators on GaN and silicon carbide", "design": {"channel": "4H-SiC", "host": "Ti", "guest": null, "share": 0.3, "nitrogen": 0.1}, "what": "one periodic stack of partly crystallised Ti₁O₁.₇₁N₀.₁₉ and 4H-SiC(0001), with two interfaces", "formula": "Ti34C120H24N8O68Si120", "method": "Quenched from the melt with the learned potential PET-MAD, and partly relaxed in r²SCAN with the channel's inner planes held. The barriers use this stack's line-up, HSE06 edges for the channel, and dielectric-dependent PBE0 edges for the vibrating glass. The channel is two mirrored halves, whose backs are capped with hydrogen and face each other across a gap.", "check_against_measurements": {"summary": "Barriers for holes were compared with 18 photoemission values from three groups, mostly of simple oxides on GaN. A change of insulator within one group's values was 0.63 eV off, against 1.03 eV for predicting no change, but among the metal oxides alone it was hardly better than predicting no change. Barriers for electrons failed the same check (1.6 eV off, no better than no change), and oxynitrides, the interface's own dipole and the other properties are unchecked.", "properties": {"barrier for holes": {"bar": "missed, with an error in a change of 0.63 eV, where 0.5 was allowed and predicting no change gives 1.03", "least_change_taken_as_resolved": "0.65 eV"}}, "failed": {"barrier for electrons": "an error in a change of 1.63 eV, against a bar of 0.50 and 1.60 for predicting no change"}}, "known_limit": "Against 12 measured cases on GaN and SiC, ten of this method's conduction edges were within about 0.8 eV, as often high as low. MgO's was about 3 eV too low, and that of an oxide of Al and Ti 1.5 eV too high. So a change in the barrier for electrons between insulators was no better than predicting none.", "caveats": ["By our own rule, a cell is partly crystallised if its cations' strongest Bragg peak is over half a perfect crystal's. Glassy ones have 0.15 to 0.4 of it, and some lie between.", "The hybrid's gaps of these glasses can miss those of real films by about 2 eV either way. Silica's is 9.9 eV against a measured 8.9 (Afanas'ev and Stesmans, 2000), and MgO's barriers on GaN are 2.3 eV for holes and 0.1 for electrons, against a measured 1.2 and 2.8 (Supardan and colleagues, 2019)."], "quench_ps": 13.8, "partly_crystallised": true, "strongest_bragg_peak_of_the_cations": 0.51, "barriers_ev": {"electrons": -0.438, "holes": 1.214}, "r2scan_gap_at_one_k_point_ev": 1.839, "largest_force_left_ev_angstrom": 0.317, "structure_from_learned_potential": {"lattice_angstrom": [[9.228, 5.328, 0.0], [-9.228, 5.328, 0.0], [0.0, 0.0, 44.785]], "sites_fractional": [["Si", 0.0013, 0.5006, 0.6122], ["Si", 0.1674, 0.837, 0.611], ["Si", 0.0026, 0.0022, 0.6134], ["Si", 0.1634, 0.3324, 0.6126], ["Si", 0.3322, 0.67, 0.612], ["Si", 0.3329, 0.168, 0.6112], ["Si", 0.5008, 0.4982, 0.6125], ["Si", 0.6637, 0.8334, 0.612], ["Si", 0.4986, 0.0008, 0.6109], ["Si", 0.6646, 0.3323, 0.6128], ["Si", 0.8352, 0.6704, 0.6117], ["Si", 0.8327, 0.1697, 0.6131], ["C", 0.166, 0.6682, 0.5975], ["C", 0.3341, 0.0022, 0.5969], ["C", 0.166, 0.1683, 0.598], ["C", 0.3325, 0.5008, 0.5995], ["C", 0.4986, 0.8344, 0.5972], ["C", 0.5004, 0.3333, 0.5974], ["C", 0.6659, 0.6672, 0.5983], ["C", 0.834, 0.0017, 0.5996], ["C", 0.6665, 0.1672, 0.5981], ["C", 0.8326, 0.5002, 0.599], ["C", 0.0007, 0.8368, 0.5974], ["C", 0.999, 0.3333, 0.5978], ["Si", 0.1665, 0.6668, 0.5557], ["Si", 0.3335, 0.0004, 0.5554], ["Si", 0.1662, 0.1667, 0.5559], ["Si", 0.333, 0.4999, 0.5564], ["Si", 0.4995, 0.8334, 0.5555], ["Si", 0.5002, 0.3333, 0.5557], ["Si", 0.6664, 0.6666, 0.556], ["Si", 0.8338, 0.0005, 0.5565], ["Si", 0.6667, 0.1669, 0.5559], ["Si", 0.8331, 0.4999, 0.5563], ["Si", 0.0001, 0.8343, 0.5557], ["Si", 0.9997, 0.3331, 0.5559], ["C", 0.1667, 0.5, 0.5418], ["C", 0.3333, 0.8333, 0.5418], ["C", 0.1667, 1.0, 0.5418], ["C", 0.3333, 0.3333, 0.5418], ["C", 0.5, 0.6667, 0.5418], ["C", 0.5, 0.1667, 0.5418], ["C", 0.6667, 0.5, 0.5418], ["C", 0.8333, 0.8333, 0.5418], ["C", 0.6667, 1.0, 0.5418], ["C", 0.8333, 0.3333, 0.5418], ["C", 0.0, 0.6667, 0.5418], ["C", 0.0, 0.1667, 0.5418], ["Si", 0.1667, 0.5, 0.4995], ["Si", 0.3333, 0.8333, 0.4995], ["Si", 0.1667, 1.0, 0.4995], ["Si", 0.3333, 0.3333, 0.4995], ["Si", 0.5, 0.6667, 0.4995], ["Si", 0.5, 0.1667, 0.4995], ["Si", 0.6667, 0.5, 0.4995], ["Si", 0.8333, 0.8333, 0.4995], ["Si", 0.6667, 1.0, 0.4995], ["Si", 0.8333, 0.3333, 0.4995], ["Si", 0.0, 0.6667, 0.4995], ["Si", 0.0, 0.1667, 0.4995], ["C", 0.1667, 0.6667, 0.4854], ["C", 0.3333, 0.0, 0.4854], ["C", 0.1667, 0.1667, 0.4854], ["C", 0.3333, 0.5, 0.4854], ["C", 0.5, 0.8333, 0.4854], ["C", 0.5, 0.3333, 0.4854], ["C", 0.6667, 0.6667, 0.4854], ["C", 0.8333, 0.0, 0.4854], ["C", 0.6667, 0.1667, 0.4854], ["C", 0.8333, 0.5, 0.4854], ["C", 0.0, 0.8333, 0.4854], ["C", 0.0, 0.3333, 0.4854], ["Si", 0.1667, 0.6667, 0.4432], ["Si", 0.3333, 0.0, 0.4432], ["Si", 0.1667, 0.1667, 0.4432], ["Si", 0.3333, 0.5, 0.4432], ["Si", 0.5, 0.8333, 0.4432], ["Si", 0.5, 0.3333, 0.4432], ["Si", 0.6667, 0.6667, 0.4432], ["Si", 0.8333, 0.0, 0.4432], ["Si", 0.6667, 0.1667, 0.4432], ["Si", 0.8333, 0.5, 0.4432], ["Si", 0.0, 0.8333, 0.4432], ["Si", 0.0, 0.3333, 0.4432], ["C", 1.0, 0.5, 0.4293], ["C", 0.1667, 0.8333, 0.4293], ["C", 0.0, 0.0, 0.4293], ["C", 0.1667, 0.3333, 0.4293], ["C", 0.3333, 0.6667, 0.4293], ["C", 0.3333, 0.1667, 0.4293], ["C", 0.5, 0.5, 0.4293], ["C", 0.6667, 0.8333, 0.4293], ["C", 0.5, 1.0, 0.4293], ["C", 0.6667, 0.3333, 0.4293], ["C", 0.8333, 0.6667, 0.4293], ["C", 0.8333, 0.1667, 0.4293], ["Si", 1.0, 0.5, 0.387], ["Si", 0.1667, 0.8333, 0.387], ["Si", 0.0, 0.0, 0.387], ["Si", 0.1667, 0.3333, 0.387], ["Si", 0.3333, 0.6667, 0.387], ["Si", 0.3333, 0.1667, 0.387], ["Si", 0.5, 0.5, 0.387], ["Si", 0.6667, 0.8333, 0.387], ["Si", 0.5, 1.0, 0.387], ["Si", 0.6667, 0.3333, 0.387], ["Si", 0.8333, 0.6667, 0.387], ["Si", 0.8333, 0.1667, 0.387], ["C", 0.1667, 0.6667, 0.3729], ["C", 0.3333, 0.0, 0.3729], ["C", 0.1667, 0.1667, 0.3729], ["C", 0.3333, 0.5, 0.3729], ["C", 0.5, 0.8333, 0.3729], ["C", 0.5, 0.3333, 0.3729], ["C", 0.6667, 0.6667, 0.3729], ["C", 0.8333, 0.0, 0.3729], ["C", 0.6667, 0.1667, 0.3729], ["C", 0.8333, 0.5, 0.3729], ["C", 0.0, 0.8333, 0.3729], ["C", 0.0, 0.3333, 0.3729], ["H", 0.1667, 0.6667, 0.349], ["H", 0.3333, 0.0, 0.349], ["H", 0.1667, 0.1667, 0.349], ["H", 0.3333, 0.5, 0.349], ["H", 0.5, 0.8333, 0.349], ["H", 0.5, 0.3333, 0.349], ["H", 0.6667, 0.6667, 0.349], ["H", 0.8333, 0.0, 0.349], ["H", 0.6667, 0.1667, 0.349], ["H", 0.8333, 0.5, 0.349], ["H", 0.0, 0.8333, 0.349], ["H", 0.0, 0.3333, 0.349], ["Si", 0.9981, 0.5007, 0.0018], ["Si", 0.1663, 0.836, 0.0016], ["Si", 0.0013, 0.0019, 0.0008], ["Si", 0.1684, 0.3329, 0.9995], ["Si", 0.3336, 0.6682, 0.0011], ["Si", 0.334, 0.1676, 0.9998], ["Si", 0.4995, 0.5003, 0.9989], ["Si", 0.6678, 0.8356, 0.9994], ["Si", 0.5058, 0.0026, 0.9997], ["Si", 0.6697, 0.3375, 0.9996], ["Si", 0.8313, 0.67, 0.999], ["Si", 0.8351, 0.17, 0.0007], ["C", 0.166, 0.6675, 0.0148], ["C", 0.337, 0.0023, 0.0138], ["C", 0.1678, 0.1676, 0.0145], ["C", 0.3337, 0.5003, 0.0135], ["C", 0.5014, 0.8342, 0.014], ["C", 0.5011, 0.3346, 0.0133], ["C", 0.6644, 0.6677, 0.0136], ["C", 0.834, 0.0022, 0.014], ["C", 0.6695, 0.1711, 0.0141], ["C", 0.8333, 0.5038, 0.0143], ["C", 0.9983, 0.8344, 0.0145], ["C", 0.0022, 0.3349, 0.0141], ["Si", 0.1664, 0.6668, 0.0567], ["Si", 0.3343, 0.0007, 0.0561], ["Si", 0.1669, 0.1668, 0.0563], ["Si", 0.3336, 0.4999, 0.056], ["Si", 0.5005, 0.8334, 0.0562], ["Si", 0.5003, 0.3336, 0.0558], ["Si", 0.666, 0.6668, 0.0558], ["Si", 0.8333, 0.0002, 0.0562], ["Si", 0.667, 0.1676, 0.0562], ["Si", 0.8331, 0.5009, 0.0563], ["Si", 0.9993, 0.8333, 0.0563], ["Si", 0.0005, 0.3334, 0.0563], ["C", 0.1667, 0.5, 0.0702], ["C", 0.3333, 0.8333, 0.0702], ["C", 0.1667, 1.0, 0.0702], ["C", 0.3333, 0.3333, 0.0702], ["C", 0.5, 0.6667, 0.0702], ["C", 0.5, 0.1667, 0.0702], ["C", 0.6667, 0.5, 0.0702], ["C", 0.8333, 0.8333, 0.0702], ["C", 0.6667, 1.0, 0.0702], ["C", 0.8333, 0.3333, 0.0702], ["C", 0.0, 0.6667, 0.0702], ["C", 0.0, 0.1667, 0.0702], ["Si", 0.1667, 0.5, 0.1124], ["Si", 0.3333, 0.8333, 0.1124], ["Si", 0.1667, 1.0, 0.1124], ["Si", 0.3333, 0.3333, 0.1124], ["Si", 0.5, 0.6667, 0.1124], ["Si", 0.5, 0.1667, 0.1124], ["Si", 0.6667, 0.5, 0.1124], ["Si", 0.8333, 0.8333, 0.1124], ["Si", 0.6667, 1.0, 0.1124], ["Si", 0.8333, 0.3333, 0.1124], ["Si", 0.0, 0.6667, 0.1124], ["Si", 0.0, 0.1667, 0.1124], ["C", 0.1667, 0.6667, 0.1265], ["C", 0.3333, 0.0, 0.1265], ["C", 0.1667, 0.1667, 0.1265], ["C", 0.3333, 0.5, 0.1265], ["C", 0.5, 0.8333, 0.1265], ["C", 0.5, 0.3333, 0.1265], ["C", 0.6667, 0.6667, 0.1265], ["C", 0.8333, 0.0, 0.1265], ["C", 0.6667, 0.1667, 0.1265], ["C", 0.8333, 0.5, 0.1265], ["C", 0.0, 0.8333, 0.1265], ["C", 0.0, 0.3333, 0.1265], ["Si", 0.1667, 0.6667, 0.1687], ["Si", 0.3333, 0.0, 0.1687], ["Si", 0.1667, 0.1667, 0.1687], ["Si", 0.3333, 0.5, 0.1687], ["Si", 0.5, 0.8333, 0.1687], ["Si", 0.5, 0.3333, 0.1687], ["Si", 0.6667, 0.6667, 0.1687], ["Si", 0.8333, 0.0, 0.1687], ["Si", 0.6667, 0.1667, 0.1687], ["Si", 0.8333, 0.5, 0.1687], ["Si", 0.0, 0.8333, 0.1687], ["Si", 0.0, 0.3333, 0.1687], ["C", 1.0, 0.5, 0.1826], ["C", 0.1667, 0.8333, 0.1826], ["C", 0.0, 0.0, 0.1826], ["C", 0.1667, 0.3333, 0.1826], ["C", 0.3333, 0.6667, 0.1826], ["C", 0.3333, 0.1667, 0.1826], ["C", 0.5, 0.5, 0.1826], ["C", 0.6667, 0.8333, 0.1826], ["C", 0.5, 1.0, 0.1826], ["C", 0.6667, 0.3333, 0.1826], ["C", 0.8333, 0.6667, 0.1826], ["C", 0.8333, 0.1667, 0.1826], ["Si", 1.0, 0.5, 0.2249], ["Si", 0.1667, 0.8333, 0.2249], ["Si", 0.0, 0.0, 0.2249], ["Si", 0.1667, 0.3333, 0.2249], ["Si", 0.3333, 0.6667, 0.2249], ["Si", 0.3333, 0.1667, 0.2249], ["Si", 0.5, 0.5, 0.2249], ["Si", 0.6667, 0.8333, 0.2249], ["Si", 0.5, 1.0, 0.2249], ["Si", 0.6667, 0.3333, 0.2249], ["Si", 0.8333, 0.6667, 0.2249], ["Si", 0.8333, 0.1667, 0.2249], ["C", 0.1667, 0.6667, 0.239], ["C", 0.3333, 0.0, 0.239], ["C", 0.1667, 0.1667, 0.239], ["C", 0.3333, 0.5, 0.239], ["C", 0.5, 0.8333, 0.239], ["C", 0.5, 0.3333, 0.239], ["C", 0.6667, 0.6667, 0.239], ["C", 0.8333, 0.0, 0.239], ["C", 0.6667, 0.1667, 0.239], ["C", 0.8333, 0.5, 0.239], ["C", 0.0, 0.8333, 0.239], ["C", 0.0, 0.3333, 0.239], ["H", 0.1667, 0.6667, 0.2629], ["H", 0.3333, 0.0, 0.2629], ["H", 0.1667, 0.1667, 0.2629], ["H", 0.3333, 0.5, 0.2629], ["H", 0.5, 0.8333, 0.2629], ["H", 0.5, 0.3333, 0.2629], ["H", 0.6667, 0.6667, 0.2629], ["H", 0.8333, 0.0, 0.2629], ["H", 0.6667, 0.1667, 0.2629], ["H", 0.8333, 0.5, 0.2629], ["H", 0.0, 0.8333, 0.2629], ["H", 0.0, 0.3333, 0.2629], ["O", 0.9363, 0.1035, 0.8024], ["Ti", 0.9156, 0.4949, 0.8415], ["O", 0.83, 0.1861, 0.6498], ["Ti", 0.1513, 0.4055, 0.7384], ["O", 0.1718, 0.1654, 0.9171], ["Ti", 0.1743, 0.1927, 0.6781], ["O", 0.741, 0.3329, 0.8513], ["O", 0.3376, 0.3135, 0.6966], ["N", 0.8439, 0.0141, 0.9199], ["O", 0.2048, 0.9836, 0.8566], ["O", 0.1748, 0.0121, 0.6974], ["O", 0.0216, 0.887, 0.9138], ["Ti", 0.3677, 0.2833, 0.7766], ["O", 0.2124, 0.2927, 0.7622], ["O", 0.0161, 0.0057, 0.6504], ["O", 0.8161, 0.4793, 0.9154], ["Ti", 0.3494, 0.0267, 0.8272], ["Ti", 0.1879, 0.9855, 0.7391], ["O", 0.3408, 0.7128, 0.8644], ["O", 0.6482, 0.7231, 0.7518], ["O", 0.3179, 0.6672, 0.9645], ["O", 0.3252, 0.8293, 0.6965], ["N", 0.8112, 0.6744, 0.9612], ["O", 0.0467, 0.998, 0.7557], ["O", 0.8358, 0.7417, 0.7959], ["O", 0.0675, 0.2439, 0.7039], ["O", 0.3103, 0.9766, 0.9135], ["O", 0.7566, 0.0825, 0.8576], ["Ti", 0.665, 0.9965, 0.9362], ["O", 0.0774, 0.1757, 0.862], ["O", 0.5063, 0.4812, 0.6483], ["N", 0.3292, 0.165, 0.6496], ["O", 0.5043, 0.1665, 0.6928], ["O", 0.6301, 0.991, 0.6977], ["Ti", 0.9101, 0.0721, 0.8423], ["O", 0.8495, 0.6906, 0.6477], ["O", 0.2682, 0.8488, 0.8095], ["O", 0.1693, 0.321, 0.963], ["O", 0.6812, 0.8523, 0.9625], ["O", 0.8271, 0.3028, 0.6985], ["Ti", 0.5092, 0.3535, 0.6765], ["Ti", 0.6622, 0.1648, 0.8709], ["O", 0.6417, 0.8296, 0.648], ["O", 0.6399, 0.6309, 0.8387], ["N", 0.9009, 0.9062, 0.8585], ["O", 0.1452, 0.316, 0.6495], ["Ti", 0.5039, 0.8209, 0.6739], ["O", 0.3394, 0.178, 0.8103], ["Ti", 0.2443, 0.7082, 0.7319], ["Ti", 0.3711, 0.8688, 0.8895], ["Ti", 0.8361, 0.3449, 0.9341], ["O", 0.5366, 0.0072, 0.9641], ["O", 0.689, 0.3553, 0.963], ["Ti", 0.9655, 0.1237, 0.7636], ["O", 0.2533, 0.5852, 0.7583], ["O", 0.6243, 0.4834, 0.7038], ["O", 0.3242, 0.1625, 0.9632], ["Ti", 0.1633, 0.6713, 0.9486], ["O", 0.8441, 0.8115, 0.7022], ["N", 0.1384, 0.5318, 0.7056], ["N", 0.0189, 0.5005, 0.6502], ["O", 0.9989, 0.503, 0.9645], ["Ti", 0.6278, 0.6594, 0.7972], ["O", 0.0036, 0.0021, 0.964], ["O", 0.193, 0.6825, 0.9084], ["O", 0.8411, 0.1791, 0.9636], ["O", 0.0592, 0.4695, 0.8575], ["Ti", 0.0022, 0.3599, 0.6789], ["O", 0.4656, 0.0337, 0.8636], ["Ti", 0.6743, 0.1731, 0.6785], ["O", 0.3342, 0.6875, 0.6488], ["O", 0.3544, 0.1367, 0.7514], ["Ti", 0.0046, 0.1796, 0.9341], ["Ti", 0.1483, 0.6715, 0.6722], ["O", 0.7249, 0.6825, 0.9074], ["Ti", 0.8467, 0.839, 0.9345], ["N", 0.1643, 0.8333, 0.9635], ["Ti", 0.213, 0.5496, 0.8829], ["Ti", 0.7276, 0.652, 0.7239], ["Ti", 0.7831, 0.7081, 0.8651], ["Ti", 0.6165, 0.8737, 0.7334], ["O", 0.8407, 0.6066, 0.747], ["O", 0.948, 0.5539, 0.8025], ["O", 0.9906, 0.332, 0.9177], ["Ti", 0.6808, 0.5168, 0.9346], ["O", 0.9047, 0.6362, 0.8603], ["O", 0.5395, 0.7685, 0.8033], ["O", 0.5149, 0.4692, 0.7844], ["O", 0.027, 0.7084, 0.6953], ["O", 0.523, 0.8862, 0.9088], ["O", 0.4946, 0.9999, 0.6483], ["Ti", 0.1963, 0.9989, 0.9384], ["Ti", 0.0861, 0.0187, 0.8782], ["O", 0.6523, 0.3183, 0.6494], ["O", 0.695, 0.1785, 0.9129], ["Ti", 0.3319, 0.0155, 0.6709], ["O", 0.1468, 0.796, 0.7522], ["N", 0.1725, 0.8466, 0.6492], ["Ti", 0.9541, 0.6921, 0.778], ["O", 0.5236, 0.0406, 0.8076], ["O", 0.9839, 0.3077, 0.7561], ["O", 0.7848, 0.0159, 0.749], ["O", 0.2991, 0.4664, 0.9054], ["Ti", 0.4402, 0.8631, 0.7941], ["O", 0.4948, 0.4885, 0.9621], ["Ti", 0.9774, 0.8235, 0.6742], ["O", 0.5025, 0.3784, 0.9141], ["O", 0.4529, 0.8616, 0.7516], ["O", 0.5171, 0.722, 0.7041], ["Ti", 0.3437, 0.3592, 0.9303]]}, "structure_after_r2scan": {"lattice_angstrom": [[9.228, 5.328, 0.0], [-9.228, 5.328, 0.0], [0.0, 0.0, 44.785]], "sites_fractional": [["Si", 0.0007, 0.5003, 0.6126], ["Si", 0.1649, 0.8335, 0.6114], ["Si", 0.0008, 0.0012, 0.6121], ["Si", 0.1633, 0.3314, 0.6124], ["Si", 0.3304, 0.6693, 0.6123], ["Si", 0.3323, 0.1671, 0.6112], ["Si", 0.5008, 0.4962, 0.6123], ["Si", 0.6617, 0.8299, 0.6113], ["Si", 0.4979, 0.9984, 0.6105], ["Si", 0.664, 0.33, 0.6122], ["Si", 0.8339, 0.6698, 0.6111], ["Si", 0.8317, 0.168, 0.6124], ["C", 0.1648, 0.6665, 0.5975], ["C", 0.3325, 0.0, 0.5975], ["C", 0.1654, 0.1672, 0.5977], ["C", 0.3327, 0.5005, 0.5999], ["C", 0.4976, 0.8324, 0.5971], ["C", 0.4996, 0.3317, 0.5972], ["C", 0.6649, 0.6652, 0.598], ["C", 0.8319, 0.9995, 0.5993], ["C", 0.6654, 0.1652, 0.5977], ["C", 0.8321, 0.4996, 0.5992], ["C", 0.9999, 0.8355, 0.5972], ["C", 0.9988, 0.3329, 0.5981], ["Si", 0.1662, 0.6665, 0.5557], ["Si", 0.3332, 1.0, 0.5555], ["Si", 0.1664, 0.1667, 0.5557], ["Si", 0.3331, 0.5001, 0.5565], ["Si", 0.4993, 0.833, 0.5554], ["Si", 0.5, 0.3329, 0.5556], ["Si", 0.6662, 0.6661, 0.5558], ["Si", 0.8331, 0.9999, 0.5562], ["Si", 0.6664, 0.1663, 0.5557], ["Si", 0.8332, 0.4998, 0.5562], ["Si", 0.0002, 0.834, 0.5555], ["Si", 0.9998, 0.3333, 0.5559], ["C", 0.1667, 0.5, 0.5418], ["C", 0.3333, 0.8333, 0.5418], ["C", 0.1667, 1.0, 0.5418], ["C", 0.3333, 0.3333, 0.5418], ["C", 0.5, 0.6667, 0.5418], ["C", 0.5, 0.1667, 0.5418], ["C", 0.6667, 0.5, 0.5418], ["C", 0.8333, 0.8333, 0.5418], ["C", 0.6667, 1.0, 0.5418], ["C", 0.8333, 0.3333, 0.5418], ["C", 0.0, 0.6667, 0.5418], ["C", 0.0, 0.1667, 0.5418], ["Si", 0.1667, 0.5, 0.4995], ["Si", 0.3333, 0.8333, 0.4995], ["Si", 0.1667, 1.0, 0.4995], ["Si", 0.3333, 0.3333, 0.4995], ["Si", 0.5, 0.6667, 0.4995], ["Si", 0.5, 0.1667, 0.4995], ["Si", 0.6667, 0.5, 0.4995], ["Si", 0.8333, 0.8333, 0.4995], ["Si", 0.6667, 1.0, 0.4995], ["Si", 0.8333, 0.3333, 0.4995], ["Si", 0.0, 0.6667, 0.4995], ["Si", 0.0, 0.1667, 0.4995], ["C", 0.1667, 0.6667, 0.4854], ["C", 0.3333, 0.0, 0.4854], ["C", 0.1667, 0.1667, 0.4854], ["C", 0.3333, 0.5, 0.4854], ["C", 0.5, 0.8333, 0.4854], ["C", 0.5, 0.3333, 0.4854], ["C", 0.6667, 0.6667, 0.4854], ["C", 0.8333, 0.0, 0.4854], ["C", 0.6667, 0.1667, 0.4854], ["C", 0.8333, 0.5, 0.4854], ["C", 0.0, 0.8333, 0.4854], ["C", 0.0, 0.3333, 0.4854], ["Si", 0.1667, 0.6667, 0.4432], ["Si", 0.3333, 0.0, 0.4432], ["Si", 0.1667, 0.1667, 0.4432], ["Si", 0.3333, 0.5, 0.4432], ["Si", 0.5, 0.8333, 0.4432], ["Si", 0.5, 0.3333, 0.4432], ["Si", 0.6667, 0.6667, 0.4432], ["Si", 0.8333, 0.0, 0.4432], ["Si", 0.6667, 0.1667, 0.4432], ["Si", 0.8333, 0.5, 0.4432], ["Si", 0.0, 0.8333, 0.4432], ["Si", 0.0, 0.3333, 0.4432], ["C", 1.0, 0.5, 0.4293], ["C", 0.1667, 0.8333, 0.4293], ["C", 0.0, 0.0, 0.4293], ["C", 0.1667, 0.3333, 0.4293], ["C", 0.3333, 0.6667, 0.4293], ["C", 0.3333, 0.1667, 0.4293], ["C", 0.5, 0.5, 0.4293], ["C", 0.6667, 0.8333, 0.4293], ["C", 0.5, 1.0, 0.4293], ["C", 0.6667, 0.3333, 0.4293], ["C", 0.8333, 0.6667, 0.4293], ["C", 0.8333, 0.1667, 0.4293], ["Si", 1.0, 0.5, 0.387], ["Si", 0.1667, 0.8333, 0.387], ["Si", 0.0, 0.0, 0.387], ["Si", 0.1667, 0.3333, 0.387], ["Si", 0.3333, 0.6667, 0.387], ["Si", 0.3333, 0.1667, 0.387], ["Si", 0.5, 0.5, 0.387], ["Si", 0.6667, 0.8333, 0.387], ["Si", 0.5, 1.0, 0.387], ["Si", 0.6667, 0.3333, 0.387], ["Si", 0.8333, 0.6667, 0.387], ["Si", 0.8333, 0.1667, 0.387], ["C", 0.1667, 0.6667, 0.3729], ["C", 0.3333, 0.0, 0.3729], ["C", 0.1667, 0.1667, 0.3729], ["C", 0.3333, 0.5, 0.3729], ["C", 0.5, 0.8333, 0.3729], ["C", 0.5, 0.3333, 0.3729], ["C", 0.6667, 0.6667, 0.3729], ["C", 0.8333, 0.0, 0.3729], ["C", 0.6667, 0.1667, 0.3729], ["C", 0.8333, 0.5, 0.3729], ["C", 0.0, 0.8333, 0.3729], ["C", 0.0, 0.3333, 0.3729], ["H", 0.1667, 0.6667, 0.349], ["H", 0.3333, 0.0, 0.349], ["H", 0.1667, 0.1667, 0.349], ["H", 0.3333, 0.5, 0.349], ["H", 0.5, 0.8333, 0.349], ["H", 0.5, 0.3333, 0.349], ["H", 0.6667, 0.6667, 0.349], ["H", 0.8333, 0.0, 0.349], ["H", 0.6667, 0.1667, 0.349], ["H", 0.8333, 0.5, 0.349], ["H", 0.0, 0.8333, 0.349], ["H", 0.0, 0.3333, 0.349], ["Si", 0.998, 0.4988, 0.0014], ["Si", 0.1678, 0.8359, 0.0009], ["Si", 0.0017, 0.9996, 0.0005], ["Si", 0.1683, 0.3317, 0.9999], ["Si", 0.3341, 0.6666, 0.0009], ["Si", 0.334, 0.1657, 0.9999], ["Si", 0.4997, 0.4984, 0.9996], ["Si", 0.667, 0.8326, 0.9994], ["Si", 0.5056, 0.0011, 0.9998], ["Si", 0.6697, 0.335, 0.9999], ["Si", 0.8306, 0.6672, 0.999], ["Si", 0.8346, 0.1678, 0.0006], ["C", 0.1661, 0.6665, 0.0143], ["C", 0.3372, 0.0011, 0.0137], ["C", 0.1677, 0.1657, 0.0144], ["C", 0.334, 0.4994, 0.0136], ["C", 0.5012, 0.8327, 0.0139], ["C", 0.5012, 0.3325, 0.0135], ["C", 0.6647, 0.6661, 0.0137], ["C", 0.8341, 0.0002, 0.0136], ["C", 0.6692, 0.169, 0.0141], ["C", 0.8336, 0.5018, 0.0141], ["C", 0.9992, 0.8327, 0.014], ["C", 0.0016, 0.3335, 0.0139], ["Si", 0.1663, 0.6666, 0.0564], ["Si", 0.3343, 0.0004, 0.056], ["Si", 0.1667, 0.1663, 0.0562], ["Si", 0.3337, 0.4998, 0.056], ["Si", 0.5003, 0.833, 0.0561], ["Si", 0.5002, 0.333, 0.0559], ["Si", 0.666, 0.6665, 0.0559], ["Si", 0.8334, 0.9999, 0.056], ["Si", 0.667, 0.1673, 0.0562], ["Si", 0.8332, 0.5005, 0.0562], ["Si", 0.9994, 0.8329, 0.0561], ["Si", 0.0002, 0.3331, 0.0562], ["C", 0.1667, 0.5, 0.0702], ["C", 0.3333, 0.8333, 0.0702], ["C", 0.1667, 1.0, 0.0702], ["C", 0.3333, 0.3333, 0.0702], ["C", 0.5, 0.6667, 0.0702], ["C", 0.5, 0.1667, 0.0702], ["C", 0.6667, 0.5, 0.0702], ["C", 0.8333, 0.8333, 0.0702], ["C", 0.6667, 1.0, 0.0702], ["C", 0.8333, 0.3333, 0.0702], ["C", 0.0, 0.6667, 0.0702], ["C", 0.0, 0.1667, 0.0702], ["Si", 0.1667, 0.5, 0.1124], ["Si", 0.3333, 0.8333, 0.1124], ["Si", 0.1667, 1.0, 0.1124], ["Si", 0.3333, 0.3333, 0.1124], ["Si", 0.5, 0.6667, 0.1124], ["Si", 0.5, 0.1667, 0.1124], ["Si", 0.6667, 0.5, 0.1124], ["Si", 0.8333, 0.8333, 0.1124], ["Si", 0.6667, 1.0, 0.1124], ["Si", 0.8333, 0.3333, 0.1124], ["Si", 0.0, 0.6667, 0.1124], ["Si", 0.0, 0.1667, 0.1124], ["C", 0.1667, 0.6667, 0.1265], ["C", 0.3333, 0.0, 0.1265], ["C", 0.1667, 0.1667, 0.1265], ["C", 0.3333, 0.5, 0.1265], ["C", 0.5, 0.8333, 0.1265], ["C", 0.5, 0.3333, 0.1265], ["C", 0.6667, 0.6667, 0.1265], ["C", 0.8333, 0.0, 0.1265], ["C", 0.6667, 0.1667, 0.1265], ["C", 0.8333, 0.5, 0.1265], ["C", 0.0, 0.8333, 0.1265], ["C", 0.0, 0.3333, 0.1265], ["Si", 0.1667, 0.6667, 0.1687], ["Si", 0.3333, 0.0, 0.1687], ["Si", 0.1667, 0.1667, 0.1687], ["Si", 0.3333, 0.5, 0.1687], ["Si", 0.5, 0.8333, 0.1687], ["Si", 0.5, 0.3333, 0.1687], ["Si", 0.6667, 0.6667, 0.1687], ["Si", 0.8333, 0.0, 0.1687], ["Si", 0.6667, 0.1667, 0.1687], ["Si", 0.8333, 0.5, 0.1687], ["Si", 0.0, 0.8333, 0.1687], ["Si", 0.0, 0.3333, 0.1687], ["C", 1.0, 0.5, 0.1826], ["C", 0.1667, 0.8333, 0.1826], ["C", 0.0, 0.0, 0.1826], ["C", 0.1667, 0.3333, 0.1826], ["C", 0.3333, 0.6667, 0.1826], ["C", 0.3333, 0.1667, 0.1826], ["C", 0.5, 0.5, 0.1826], ["C", 0.6667, 0.8333, 0.1826], ["C", 0.5, 1.0, 0.1826], ["C", 0.6667, 0.3333, 0.1826], ["C", 0.8333, 0.6667, 0.1826], ["C", 0.8333, 0.1667, 0.1826], ["Si", 1.0, 0.5, 0.2249], ["Si", 0.1667, 0.8333, 0.2249], ["Si", 0.0, 0.0, 0.2249], ["Si", 0.1667, 0.3333, 0.2249], ["Si", 0.3333, 0.6667, 0.2249], ["Si", 0.3333, 0.1667, 0.2249], ["Si", 0.5, 0.5, 0.2249], ["Si", 0.6667, 0.8333, 0.2249], ["Si", 0.5, 1.0, 0.2249], ["Si", 0.6667, 0.3333, 0.2249], ["Si", 0.8333, 0.6667, 0.2249], ["Si", 0.8333, 0.1667, 0.2249], ["C", 0.1667, 0.6667, 0.239], ["C", 0.3333, 0.0, 0.239], ["C", 0.1667, 0.1667, 0.239], ["C", 0.3333, 0.5, 0.239], ["C", 0.5, 0.8333, 0.239], ["C", 0.5, 0.3333, 0.239], ["C", 0.6667, 0.6667, 0.239], ["C", 0.8333, 0.0, 0.239], ["C", 0.6667, 0.1667, 0.239], ["C", 0.8333, 0.5, 0.239], ["C", 0.0, 0.8333, 0.239], ["C", 0.0, 0.3333, 0.239], ["H", 0.1667, 0.6667, 0.2629], ["H", 0.3333, 0.0, 0.2629], ["H", 0.1667, 0.1667, 0.2629], ["H", 0.3333, 0.5, 0.2629], ["H", 0.5, 0.8333, 0.2629], ["H", 0.5, 0.3333, 0.2629], ["H", 0.6667, 0.6667, 0.2629], ["H", 0.8333, 0.0, 0.2629], ["H", 0.6667, 0.1667, 0.2629], ["H", 0.8333, 0.5, 0.2629], ["H", 0.0, 0.8333, 0.2629], ["H", 0.0, 0.3333, 0.2629], ["O", 0.966, 0.039, 0.8035], ["Ti", 0.9422, 0.4541, 0.8405], ["O", 0.8297, 0.1824, 0.649], ["Ti", 0.1707, 0.345, 0.7376], ["O", 0.1722, 0.1688, 0.9198], ["Ti", 0.1892, 0.1905, 0.6769], ["O", 0.7679, 0.2914, 0.8494], ["O", 0.3448, 0.3147, 0.698], ["N", 0.8402, 0.0024, 0.9201], ["O", 0.2305, 0.8756, 0.853], ["O", 0.1739, 0.0077, 0.6959], ["O", 0.0163, 0.8723, 0.9137], ["Ti", 0.3838, 0.2135, 0.7737], ["O", 0.2247, 0.2232, 0.7595], ["O", 0.0133, 0.0051, 0.6494], ["O", 0.8083, 0.4628, 0.9144], ["Ti", 0.3909, 0.9671, 0.8226], ["Ti", 0.1985, 0.9152, 0.7337], ["O", 0.351, 0.6959, 0.8667], ["O", 0.6747, 0.6665, 0.7451], ["O", 0.3186, 0.6652, 0.9642], ["O", 0.3062, 0.8391, 0.6998], ["N", 0.8108, 0.6675, 0.9609], ["O", 0.0575, 0.9295, 0.7525], ["O", 0.8558, 0.6815, 0.7918], ["O", 0.0678, 0.2295, 0.7019], ["O", 0.2811, 0.9719, 0.906], ["O", 0.8019, 0.0509, 0.8582], ["Ti", 0.6573, 0.9861, 0.9367], ["O", 0.1216, 0.0873, 0.8603], ["O", 0.5092, 0.4764, 0.6483], ["N", 0.331, 0.1668, 0.6498], ["O", 0.5041, 0.1584, 0.6914], ["O", 0.6407, 0.9843, 0.6949], ["Ti", 0.9412, 0.013, 0.8437], ["O", 0.8472, 0.695, 0.6473], ["O", 0.3235, 0.7898, 0.8047], ["O", 0.1705, 0.3212, 0.9636], ["O", 0.6757, 0.8423, 0.9624], ["O", 0.8355, 0.2966, 0.6984], ["Ti", 0.5115, 0.3436, 0.6746], ["Ti", 0.6947, 0.1271, 0.8699], ["O", 0.6379, 0.8186, 0.6476], ["O", 0.666, 0.5546, 0.8373], ["N", 0.9143, 0.8351, 0.8559], ["O", 0.1484, 0.3145, 0.6493], ["Ti", 0.5052, 0.8237, 0.6719], ["O", 0.3551, 0.106, 0.807], ["Ti", 0.2965, 0.6673, 0.7278], ["Ti", 0.3613, 0.8548, 0.886], ["Ti", 0.8394, 0.3347, 0.9335], ["O", 0.533, 0.0042, 0.9641], ["O", 0.6884, 0.3493, 0.963], ["Ti", 0.9929, 0.0643, 0.7647], ["O", 0.2844, 0.5292, 0.7531], ["O", 0.6578, 0.4709, 0.6997], ["O", 0.3245, 0.1589, 0.9631], ["Ti", 0.1654, 0.6703, 0.9483], ["O", 0.8154, 0.8036, 0.7], ["N", 0.1506, 0.5259, 0.7029], ["N", 0.0187, 0.5047, 0.6511], ["O", 1.0, 0.5022, 0.9638], ["Ti", 0.6556, 0.5877, 0.7962], ["O", 0.0056, 0.9971, 0.9633], ["O", 0.1859, 0.6723, 0.9079], ["O", 0.8386, 0.174, 0.9633], ["O", 0.0849, 0.4318, 0.857], ["Ti", 0.0104, 0.3576, 0.6788], ["O", 0.4977, 0.0132, 0.8608], ["Ti", 0.6813, 0.1637, 0.6785], ["O", 0.3293, 0.6927, 0.649], ["O", 0.3622, 0.0681, 0.7477], ["Ti", 0.0031, 0.1662, 0.9347], ["Ti", 0.1319, 0.67, 0.6745], ["O", 0.7262, 0.6632, 0.9067], ["Ti", 0.8368, 0.8229, 0.9336], ["N", 0.1709, 0.8372, 0.9623], ["Ti", 0.2179, 0.5358, 0.8858], ["Ti", 0.7897, 0.6206, 0.7191], ["Ti", 0.7927, 0.6423, 0.8667], ["Ti", 0.6653, 0.8194, 0.7286], ["O", 0.8629, 0.5382, 0.7451], ["O", 0.9794, 0.5058, 0.8014], ["O", 0.994, 0.326, 0.9175], ["Ti", 0.6757, 0.4984, 0.9359], ["O", 0.9335, 0.593, 0.8615], ["O", 0.5814, 0.7063, 0.8019], ["O", 0.5336, 0.3978, 0.7809], ["O", 0.996, 0.7073, 0.6983], ["O", 0.5123, 0.8846, 0.9098], ["O", 0.4919, 0.9915, 0.6481], ["Ti", 0.1902, 0.9987, 0.9376], ["Ti", 0.1101, 0.9238, 0.8741], ["O", 0.6508, 0.311, 0.6487], ["O", 0.7048, 0.1656, 0.9114], ["Ti", 0.3302, 0.0071, 0.6721], ["O", 0.1677, 0.7389, 0.7515], ["N", 0.1649, 0.8384, 0.6499], ["Ti", 0.9818, 0.6337, 0.7746], ["O", 0.5687, 0.9975, 0.8066], ["O", 0.0117, 0.2521, 0.7582], ["O", 0.8113, 0.9662, 0.7488], ["O", 0.3077, 0.4648, 0.9082], ["Ti", 0.4989, 0.8177, 0.7916], ["O", 0.4964, 0.4837, 0.9629], ["Ti", 0.9638, 0.8339, 0.6733], ["O", 0.5007, 0.3662, 0.9158], ["O", 0.5065, 0.8185, 0.7511], ["O", 0.4723, 0.7011, 0.7028], ["Ti", 0.3422, 0.3484, 0.9332]]}, "definitions": "The barrier for holes is the channel's valence edge less the insulator's, and that for electrons is the insulator's conduction edge less the channel's. By our own rule, the glass's valence edge passes over one filled level for every 20 anions, which in oxides usually puts it 0.2 to 0.7 eV under the highest, and with nitrogen can put it further. Its conduction edge passes over up to as many empty levels that are spread over fewer than ten atoms.", "run_times": ["r²SCAN and HSE06 on the channel's crystal (8 atoms): 8 s on 16 vCPUs (Intel Xeon).", "melt, quench and vibrations of the glass with PET-MAD, 6 runs (105 atoms): 2,280 to 2,873 s each on 4 vCPUs (AMD EPYC).", "r²SCAN relaxation of the glass in the DFT code, 6 runs (105 atoms): 161 to 489 s each on 16 vCPUs (AMD EPYC).", "levels of the glass in the DFT code, once with HSE06 and twice with dielectric-dependent PBE0, 6 runs (105 atoms): 326 to 529 s each on 16 vCPUs (AMD EPYC, Intel Xeon).", "melt and quench of the insulator on the channel with PET-MAD, 10 runs (278 atoms): 992 to 1,793 s each on 16 vCPUs (AMD EPYC, Intel Xeon).", "r²SCAN relaxation of the stack in the DFT code, 10 runs (374 atoms): 241 to 903 s each on 16 vCPUs (AMD EPYC, Intel Xeon)."]}